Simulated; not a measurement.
{"formula": "Rb2Li14Sn3O14", "space_group": "Immm", "property": "Mössbauer parameters", "of": {"nucleus": "119Sn"}, "method": {"name": "r²SCAN", "program": "dft", "known_error": "In our tests its isomer shifts missed 27 measured ones by 0.12 mm/s on average, and its splittings were typically a quarter off, and too large for tin(II)."}, "notes": ["The parameters are for atoms at rest. Velocities are for the γ ray of 23.87 keV. The splitting has the sign of eQVzz, for the excited level's tabulated quadrupole moment Q of −132 mb (Stone, IAEA, INDC(NDS)-0833, 2021). A site's number counts its element's sites in the structure's order.", "The isomer shift is against CaSnO₃ or SnO₂, from the density at the nucleus by a straight line that is fitted to the measured shifts of 27 sites. How well it ranks similar crystals hasn't been tested.", "Spin–orbit coupling is left out, which can move the gradients at and beside Sn. In our tests it moved some heavy elements' by next to nothing, and Bi's in Bi₂Se₃ by over half.", "Where the asymmetry is near 1, the signs and Vzz's axis say little.", "The remaining notes are on the crystal's structure and ground state.", "The gap in r²SCAN is typically 20 to 30% too narrow, by our tests."], "structure": {"cell": {"a": 7.187, "b": 7.778, "c": 12.445}, "sites": [["Rb", "4e", 0.2674, 0, 0], ["Li", "4g", 0, 0.3407, 0], ["Li", "8l", 0, 0.3552, 0.2706], ["Li", "16o", 0.2274, 0.3418, 0.1357], ["Sn", "2c", 0.5, 0.5, 0], ["Sn", "4i", 0, 0, 0.2311], ["O", "4f", 0.2125, 0.5, 0], ["O", "8l", 0, 0.1781, 0.3733], ["O", "8l", 0, 0.2107, 0.1324], ["O", "8m", 0.2847, 0, 0.2454]], "relaxed_in": "r²SCAN", "starting_structure": "a guess, made by putting other elements into another crystal's structure, and relaxing or resizing it with learned potentials"}, "values": {"sites": {"Sn1": {"isomer_shift_mm_per_s": 0.18, "quadrupole_splitting_mm_per_s": -0.58, "Vzz_1e21_V_per_m2": 6.61, "asymmetry": 0.57, "Vzz_axis": "along b"}, "Sn2": {"isomer_shift_mm_per_s": 0.27, "quadrupole_splitting_mm_per_s": 0.79, "Vzz_1e21_V_per_m2": 8.32, "asymmetry": 0.98}}, "mean_isomer_shift_mm_per_s": 0.24}, "ground_state": {"method": "r²SCAN", "program": "dft", "energy_above_hull_meV_per_atom": 0, "magnetic_order": "none"}, "notes_on_the_results": {"notes": ["At Sn2 the asymmetry is so near 1 that the quadrupole splitting and Vzz have no sign.", "By Löwdin's projections, Sn1's valence shell holds 0.83 s and 1.58 p electrons, of which the p orbital along the axis of Vzz holds 0.52 electrons, and the two across it 0.53 each on average; Sn2's valence shell holds 0.86 s and 1.60 p electrons, of which the p orbital along the axis of Vzz holds 0.53 electrons, and the two across it 0.53 each on average. These counts move charge from anions to cations, so they compare only between sites with like neighbours, and to about 0.03 electron. In our tests an imbalance of under 0.2 electron followed the gradient poorly. In a few test crystals an s electron was worth about +3.6 mm/s of shift, and a p electron −0.4."]}, "run_times": {"this_property": ["r²SCAN single point with electric field gradients (33 atoms, 135 k-points): 11 s on 16 vCPUs (Intel Xeon).", "r²SCAN single point (33 atoms, 135 k-points): 17 s on 16 vCPUs (Intel Xeon).", "Together these used 7.5 vCPU-minutes."]}}